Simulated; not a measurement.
{"formula": "RbGd3F10", "space_group": "P6_3mc", "property": "refractive index and optical absorption", "method": {"name": "r²SCAN by independent particles, moved to HSE06's gap, without excitons, local fields, phonons or spin–orbit coupling", "program": "dft", "known_error": "We have no test on magnets, and in our tests on 54 other crystals with direct gaps over 1.2 eV, it missed the refractive index measured below the gap by 3% on average."}, "notes": ["In a magnet one shift for all transitions is crude, and those within an ion's own shell, which colour many such crystals, are missing. r²SCAN misplaces the f levels of Gd, so the transitions from or to them are unreliable.", "The onsets rest on HSE06's gap, which is too narrow in such halides, and leave out excitons, which lower a real edge and so take back part of that error. In our tests on five, that gap lay from 1.5 eV under the measured edge of absorption to 0.3 above it.", "The remaining notes are on the crystal's structure and ground state.", "The gap of a halide in r²SCAN is typically 25 to 35% too narrow, by our tests.", "r²SCAN can choose the wrong magnetic order, or give one to a crystal that really has none."], "caution": "The crystal's structure or ground state is in some doubt; see the notes after the results.", "values": {"refractive_index_at_long_wavelengths": 1.52, "electronic_permittivity": 2.31, "refractive_index_at_589_nm": 1.53, "birefringence_at_long_wavelengths": 0.001, "birefringence_at_589_nm": 0.001, "abbe_number": 110, "onset_of_direct_absorption_at_1_per_μm_eV": 9.3, "onset_above_band_gap_eV": 0.1, "onset_of_direct_absorption_at_10_per_μm_eV": 9.46, "direct_absorption_at_589_nm_per_μm": 0, "efficiency_of_an_ideal_solar_cell_0.5_μm_thick_by_direct_absorption_percent": 0.0}, "structure": {"cell": {"a": 8.334, "c": 13.619}, "sites": [["Rb", "2a", 0, 0, 0], ["Rb", "2b", "1/3", "2/3", 0.2528], ["Gd", "6c", 0.1741, 0.8259, 0.7466], ["Gd", "6c", 0.4939, 0.5061, 0.507], ["F", "2b", "1/3", "2/3", 0.4617], ["F", "2b", "1/3", "2/3", 0.7956], ["F", "6c", 0.1103, 0.8897, 0.2133], ["F", "6c", 0.1842, 0.8158, 0.5709], ["F", "6c", 0.222, 0.778, 0.0442], ["F", "6c", 0.4807, 0.5193, 0.682], ["F", "12d", 0.0028, 0.3373, 0.8767]], "relaxed_in": "r²SCAN", "starting_structure": "a measured one from the Crystallography Open Database"}, "ground_state": {"method": "r²SCAN", "program": "dft", "energy_above_hull_meV_per_atom": 0, "magnetic_order": "antiferromagnetic", "kind_of_order_is_decided_in_this_method": false}, "notes_on_the_results": {"notes": ["Every transition is moved up by 2.80 eV, which makes the least direct gap 9.20 eV, as in HSE06. That is also its band gap.", "The transition across r²SCAN's least direct gap, at Γ, is forbidden or nearly so: its Kane energy 2|p|²/m is under 0.01 eV. The first transition at that point whose mean Kane energy is 1 eV or more lies 1.42 eV higher.", "The polarisations' onsets lie close together: their spread, from where one reaches 1 per μm to where all do, is 0.01 eV.", "Up to 16 eV, the mean ε₂, smoothed by 0.1 eV, has peaks of 0.44 at 9.6 eV, 3.5 at 13.5 eV and 3.5 at 14.7 eV.", "The remaining notes are on the crystal's structure and ground state.", "The magnetic order is undecided, since the lowest states are too close to rank with confidence."]}, "run_times": {"this_property": ["HSE06 single point (56 atoms, 2×2×2 k-mesh, spin-polarised): 54 s on 32 vCPUs (AMD EPYC).", "r²SCAN single point with independent-particle optics (56 atoms, 75 k-points, 594 bands, k·p interpolation between the k-points, spin-polarised): 9.8 min on 16 vCPUs (AMD EPYC).", "r²SCAN single point with independent-particle optics (56 atoms, 75 k-points, 1 k-point for the optics, 261 empty bands, spin-polarised): 10 min on 16 vCPUs (AMD EPYC).", "Together these used 5.8 vCPU-hours."]}}